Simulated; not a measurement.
{"material": "amorphous SiO₂/largely crystalline HfO₂ with an oxide layer of 75% Ta and 25% B", "family": "dipole layers between amorphous silica and largely crystalline hafnia", "design": {"dopant": "Ta", "codopant": "B", "share": 25}, "added_cations_1e14_per_cm2": {"B": 1.81, "Ta": 5.44}, "method": "Learned potentials made this structure. NEP89 quenched the two films, and PET-MAD relaxed them, and then, with every mass set to 25 u, melted the middle of the stack at 5000 K, held it at 3200 K for 4.5 ps, cooled it to 1400 K in 9 ps and then to 100 K, and relaxed it. r²SCAN at 500 eV (PAW, Γ point, dipole correction) then relaxed it for up to 12 steps, towards 0.12 eV/Å. Atoms tagged 0 stayed where the potentials put them, and those tagged 2 moved as one body. The undoped stacks' and crystalline oxides' values were calculated beforehand in the DFT code, with the same PAW files. A threshold shift is the vacuum step of a blank, which is the same stack with a layer of HfO₂, less this stack's.", "check_against_measurements": "This method missed its check: for six elements, differences between mean shifts were 0.32 V off, where 0.25 was allowed and predicting no change gives 0.44. That supports a large change's direction, and not its size. The other quantities are unchecked.", "limits": "There is no silicon channel, gate metal or fixed charge, and the layer was put at the interface by hand. The potentials have no explicit long-range electrostatics. PET-MAD's energies favour large dipoles more than r²SCAN's do, so it probably exaggerates differences between layers. The slab's free faces can set its gap. The melt's height is fixed by an assumed volume for each oxide, which the added thickness mostly repeats.", "note": "This is one small glass. Its step scatters from glass to glass by 0.6 to 1.2 V, depending on the layer, so only the mean of many is a prediction. A state's shares are as the DFT code divides it among the atoms, and another division would give other shares.", "zero_of_the_shifts": "The blank only adds HfO₂ to HfO₂, which should shift nothing, yet its vacuum step lies 0.26 ± 0.05 V from that of the stack with no layer, for an unknown cause. So the zero of these shifts is unsure by about that much, and those from the blank were mostly more negative than the measured ones. This layer's mean shift is negative from the blank and positive from the stack with no layer, so the calculation doesn't show which way it moves a threshold.", "threshold_shift_of_all_cells_V": {"mean": -0.189, "standard_error": 0.071, "cells": 127, "mean_from_the_stack_with_no_layer": 0.075}, "r2SCAN": {"vacuum_step_hafnia_less_silica_eV": -0.647, "slab_gap_eV": 3.716, "highest_filled_state_shares": {"O": 0.95, "Si": 0.0, "Hf": 0.05, "Ta": 0.0, "B": 0.0}, "lowest_empty_state_shares": {"O": 0.34, "Si": 0.02, "Hf": 0.02, "Ta": 0.61, "B": 0.0}, "threshold_shift_V": -0.691, "largest_force_left_eV_per_angstrom": 0.1, "dopants": {"B": {"effective_coordination_number": 2.97, "oxygen_bond_angstrom": 1.373, "share_of_its_oxygens_on_Si": 0.17, "share_of_its_oxygens_on_Hf": 0.67}, "Ta": {"effective_coordination_number": 5.06, "oxygen_bond_angstrom": 1.937, "share_of_its_oxygens_on_Si": 0.23, "share_of_its_oxygens_on_Hf": 0.62}}, "Si_O_Si_bridges": 44, "oxygens_on_one_Si": 8, "O_O_bonds": 0}, "structure_from_the_learned_potentials": {"cell_angstrom": [10.5, 10.5, 30.0], "elements": "O Si O O O O Si O O O Si O O O Si O O Si O Si O Si O O O Si O Si Si O Si Si O O O O Si O O O O O Si O O O O O Si Si Si Si O O O O O O O O Si O O Si Si Si O O Si O Si O Hf O O O Hf Hf Hf O O O Hf Hf O O O Hf Hf O O Hf O O O O Hf O O Hf Hf Hf O O O O O O Hf O Hf O O O O O Hf O Hf Hf O Hf O Hf O O O O O O Hf O Hf O O O O O Hf Hf O O O O O O O O Ta O Ta Ta O O Ta O O O O O B O O Ta O Ta B O O O", "tags": "10101111011001011011101010001011110111000010000100101010010000010110110022222221112212211212111112211222112221112121212121212121221122121211121111111111111111111111111111", "positions_angstrom": [[6.316, 7.397, 19.934], [9.276, 6.598, 9.02], [2.279, 10.065, 11.393], [2.996, 5.014, 5.303], [8.608, 3.167, 10.518], [9.56, 7.326, 12.97], [9.152, 4.007, 11.811], [10.31, 9.683, 12.067], [1.563, 6.036, 7.034], [8.729, 6.419, 10.491], [0.902, 0.331, 11.742], [9.256, 2.443, 7.588], [2.486, 1.594, 9.028], [9.667, 9.549, 14.635], [8.118, 1.306, 7.477], [7.193, 7.732, 12.124], [4.769, 6.817, 12.466], [5.619, 5.34, 8.574], [5.455, 2.135, 13.309], [3.745, 10.169, 10.709], [7.056, 1.005, 11.485], [3.418, 9.474, 7.557], [1.383, 3.904, 13.394], [8.483, 7.932, 8.502], [8.638, 0.754, 19.109], [4.455, 5.193, 6.006], [5.246, 6.572, 5.644], [1.819, 4.564, 6.371], [5.606, 1.78, 11.732], [4.248, 5.209, 7.664], [0.402, 2.613, 13.682], [1.355, 2.437, 9.802], [9.497, 2.896, 12.929], [0.041, 4.772, 11.397], [0.328, 7.123, 8.967], [4.372, 4.245, 12.463], [10.268, 8.717, 13.37], [2.109, 3.218, 10.989], [0.644, 3.569, 8.875], [4.739, 2.2, 7.72], [10.146, 8.079, 6.592], [4.772, 8.794, 6.981], [8.393, 6.683, 12.042], [6.522, 4.073, 8.055], [7.016, 1.912, 6.443], [3.622, 9.763, 9.16], [6.17, 6.789, 8.102], [6.03, 2.962, 10.662], [5.922, 2.996, 6.964], [5.887, 7.631, 6.729], [7.389, 2.112, 10.288], [8.675, 8.676, 7.076], [1.303, 8.292, 13.801], [8.685, 10.321, 7.125], [0.413, 1.298, 10.517], [0.257, 4.085, 6.268], [2.465, 3.141, 6.892], [8.158, 5.118, 12.484], [2.119, 8.528, 7.41], [7.323, 1.287, 8.891], [10.026, 3.853, 7.721], [3.101, 0.407, 6.824], [5.366, 3.873, 5.704], [4.25, 5.596, 11.56], [0.922, 7.451, 7.473], [4.798, 3.51, 13.826], [2.591, 5.697, 11.514], [9.201, 5.213, 8.121], [1.574, 4.477, 11.849], [5.06, 5.477, 10.13], [3.167, 1.871, 7.572], [7.318, 8.254, 6.239], [9.757, 2.344, 23.167], [8.402, 9.348, 24.628], [3.152, 5.844, 24.638], [8.402, 5.843, 24.629], [9.77, 5.843, 23.16], [7.1, 4.091, 24.267], [9.77, 9.345, 23.159], [1.914, 2.486, 20.077], [7.677, 5.277, 19.147], [4.271, 9.421, 20.93], [1.855, 7.593, 24.267], [7.107, 7.594, 24.259], [5.658, 0.64, 19.562], [8.344, 0.608, 22.677], [5.952, 2.346, 24.695], [8.632, 4.068, 20.493], [0.51, 7.264, 20.522], [3.094, 4.086, 22.686], [8.397, 7.588, 16.326], [1.847, 0.596, 24.275], [3.651, 5.101, 16.394], [7.037, 9.558, 21.077], [1.935, 3.581, 16.532], [0.064, 9.728, 17.722], [8.795, 6.129, 17.587], [0.7, 2.344, 24.697], [5.623, 4.092, 22.883], [7.296, 1.028, 20.68], [0.231, 1.564, 19.572], [4.518, 5.844, 23.165], [0.374, 4.091, 22.884], [5.962, 5.849, 24.687], [1.879, 10.142, 15.976], [7.006, 2.993, 20.509], [3.106, 7.596, 22.683], [5.622, 0.598, 22.883], [4.505, 2.345, 23.174], [3.717, 6.969, 14.921], [10.409, 0.322, 16.044], [7.65, 9.168, 18.635], [5.963, 9.342, 24.689], [6.257, 7.407, 14.745], [5.632, 7.596, 22.871], [5.784, 9.087, 16.912], [7.1, 0.597, 24.266], [4.276, 2.394, 21.081], [4.517, 9.346, 23.167], [5.438, 9.107, 19.128], [3.143, 2.347, 24.656], [5.548, 5.698, 19.24], [8.344, 4.085, 22.678], [3.1, 4.073, 20.603], [0.71, 5.848, 24.691], [9.598, 5.873, 21.123], [3.151, 9.347, 24.639], [2.32, 7.85, 16.805], [0.374, 0.598, 22.884], [3.092, 0.608, 22.688], [2.549, 6.127, 18.151], [9.917, 8.969, 21.046], [1.849, 4.091, 24.274], [8.394, 2.346, 24.646], [1.769, 5.601, 20.082], [0.384, 7.595, 22.874], [9.962, 3.595, 18.93], [8.357, 7.596, 22.674], [8.107, 8.054, 20.556], [3.5, 0.661, 20.371], [3.637, 10.135, 18.419], [0.71, 9.341, 24.69], [8.991, 4.416, 16.445], [5.81, 4.507, 14.634], [6.32, 5.904, 17.149], [4.892, 9.251, 11.417], [1.803, 7.899, 19.151], [9.532, 2.244, 21.067], [0.079, 3.684, 17.061], [3.611, 3.211, 14.892], [2.741, 8.546, 14.956], [7.226, 8.998, 15.805], [0.269, 1.742, 17.562], [1.556, 0.009, 19.721], [1.91, 9.41, 17.99], [4.291, 7.153, 18.505], [6.79, 9.676, 14.087], [4.116, 9.346, 14.009], [0.018, 2.316, 15.232], [4.627, 5.482, 21.026], [8.256, 10.294, 18.178], [9.55, 7.291, 19.1], [4.28, 1.139, 11.107], [5.306, 6.014, 15.608], [0.494, 5.584, 17.49], [5.646, 8.479, 12.958], [3.072, 3.948, 15.919], [3.835, 4.562, 18.786], [1.054, 1.23, 13.108], [8.307, 0.017, 16.778]]}, "structure_after_r2SCAN": {"cell_angstrom": [10.5, 10.5, 30.0], "elements": "O Si O O O O Si O O O Si O O O Si O O Si O Si O Si O O O Si O Si Si O Si Si O O O O Si O O O O O Si O O O O O Si Si Si Si O O O O O O O O Si O O Si Si Si O O Si O Si O Hf O O O Hf Hf Hf O O O Hf Hf O O O Hf Hf O O Hf O O O O Hf O O Hf Hf Hf O O O O O O Hf O Hf O O O O O Hf O Hf Hf O Hf O Hf O O O O O O Hf O Hf O O O O O Hf Hf O O O O O O O O Ta O Ta Ta O O Ta O O O O O B O O Ta O Ta B O O O", "tags": "10101111011001011011101010001011110111000010000100101010010000010110110022222221112212211212111112211222112221112121212121212121221122121211121111111111111111111111111111", "positions_angstrom": [[6.376, 6.922, 19.886], [9.276, 6.598, 9.02], [2.269, 9.98, 11.366], [2.996, 5.014, 5.303], [8.65, 3.056, 10.563], [9.541, 7.167, 12.924], [9.131, 3.91, 11.875], [10.325, 9.506, 11.985], [1.563, 6.036, 7.034], [8.714, 6.335, 10.462], [0.862, 0.206, 11.661], [9.256, 2.443, 7.588], [2.486, 1.594, 9.028], [9.732, 9.327, 14.57], [8.118, 1.306, 7.477], [7.162, 7.625, 12.063], [4.769, 6.656, 12.441], [5.619, 5.34, 8.574], [5.457, 1.928, 13.295], [3.745, 10.082, 10.724], [7.069, 0.871, 11.45], [3.418, 9.474, 7.557], [1.355, 3.74, 13.456], [8.483, 7.932, 8.502], [8.677, 0.315, 19.11], [4.455, 5.193, 6.006], [5.246, 6.572, 5.644], [1.819, 4.564, 6.371], [5.625, 1.643, 11.715], [4.248, 5.209, 7.664], [0.367, 2.438, 13.704], [1.307, 2.378, 9.788], [9.448, 2.814, 13.017], [0.013, 4.693, 11.492], [0.328, 7.123, 8.967], [4.36, 4.064, 12.458], [10.311, 8.528, 13.288], [2.019, 3.089, 11.035], [0.644, 3.569, 8.875], [4.739, 2.2, 7.72], [10.146, 8.079, 6.592], [4.772, 8.794, 6.981], [8.351, 6.572, 12.008], [6.522, 4.073, 8.055], [7.016, 1.912, 6.443], [3.622, 9.763, 9.16], [6.17, 6.789, 8.102], [6.067, 2.88, 10.716], [5.922, 2.996, 6.964], [5.887, 7.631, 6.729], [7.416, 2.034, 10.319], [8.675, 8.676, 7.076], [1.335, 8.045, 13.69], [8.685, 10.321, 7.125], [0.378, 1.172, 10.424], [0.257, 4.085, 6.268], [2.465, 3.141, 6.892], [8.084, 5.015, 12.452], [2.119, 8.528, 7.41], [7.323, 1.287, 8.891], [10.026, 3.853, 7.721], [3.101, 0.407, 6.824], [5.366, 3.873, 5.704], [4.236, 5.43, 11.567], [0.922, 7.451, 7.473], [4.778, 3.29, 13.807], [2.578, 5.541, 11.558], [9.201, 5.213, 8.121], [1.541, 4.347, 11.924], [5.041, 5.377, 10.123], [3.167, 1.871, 7.572], [7.318, 8.254, 6.239], [9.821, 1.863, 23.132], [8.466, 8.867, 24.592], [3.216, 5.363, 24.602], [8.466, 5.362, 24.594], [9.834, 5.362, 23.125], [7.165, 3.61, 24.231], [9.834, 8.864, 23.124], [1.98, 2.016, 20.013], [7.718, 4.801, 19.112], [4.315, 8.945, 20.901], [1.919, 7.112, 24.232], [7.171, 7.113, 24.224], [5.684, 0.177, 19.552], [8.408, 0.127, 22.642], [6.016, 1.865, 24.66], [8.683, 3.6, 20.462], [0.554, 6.786, 20.488], [3.158, 3.605, 22.651], [8.455, 7.223, 16.247], [1.912, 0.115, 24.239], [3.718, 4.777, 16.376], [7.05, 9.078, 21.035], [2.008, 3.261, 16.609], [0.099, 9.374, 17.739], [8.776, 5.752, 17.545], [0.764, 1.863, 24.662], [5.687, 3.61, 22.847], [7.312, 0.561, 20.677], [0.287, 1.086, 19.541], [4.582, 5.363, 23.13], [0.438, 3.61, 22.849], [6.026, 5.368, 24.652], [1.89, 9.764, 15.98], [7.064, 2.516, 20.491], [3.17, 7.115, 22.648], [5.686, 0.117, 22.848], [4.57, 1.864, 23.139], [3.732, 6.643, 14.868], [10.444, -0.011, 16.069], [7.706, 8.722, 18.604], [6.027, 8.861, 24.654], [6.282, 7.114, 14.67], [5.697, 7.114, 22.836], [5.814, 8.652, 16.898], [7.165, 0.116, 24.231], [4.335, 1.932, 21.049], [4.581, 8.865, 23.132], [5.483, 8.637, 19.144], [3.208, 1.866, 24.62], [5.601, 5.231, 19.205], [8.409, 3.604, 22.643], [3.159, 3.6, 20.559], [0.775, 5.366, 24.656], [9.653, 5.396, 21.08], [3.215, 8.866, 24.604], [2.334, 7.449, 16.767], [0.438, 0.117, 22.848], [3.157, 0.127, 22.653], [2.596, 5.686, 18.124], [9.961, 8.496, 21.016], [1.913, 3.61, 24.238], [8.458, 1.865, 24.611], [1.834, 5.143, 20.051], [0.448, 7.114, 22.839], [10.029, 3.164, 18.93], [8.421, 7.115, 22.638], [8.156, 7.587, 20.542], [3.554, 0.203, 20.35], [3.677, 9.677, 18.403], [0.774, 8.86, 24.655], [9.006, 4.026, 16.459], [5.809, 4.257, 14.618], [6.405, 5.6, 17.117], [4.85, 9.15, 11.464], [1.829, 7.444, 19.112], [9.624, 1.793, 21.039], [0.11, 3.325, 17.074], [3.593, 2.931, 14.855], [2.723, 8.209, 14.932], [7.264, 8.639, 15.807], [0.356, 1.368, 17.546], [1.612, -0.465, 19.733], [1.948, 8.98, 17.989], [4.325, 6.707, 18.488], [6.8, 9.425, 14.13], [4.113, 9.077, 14.083], [0.062, 2.029, 15.244], [4.697, 5.004, 20.987], [8.307, 9.858, 18.18], [9.578, 6.843, 19.07], [4.288, 1.058, 11.069], [5.335, 5.756, 15.61], [0.505, 5.216, 17.474], [5.631, 8.309, 12.976], [3.104, 3.632, 15.928], [3.892, 4.104, 18.743], [0.99, 1.104, 13.018], [8.356, -0.38, 16.783]]}, "run_times": ["melt and quench of 2 cells with the learned potential PET-MAD, 64 runs (170 atoms): 2,229 to 7,857 s each on 4 vCPUs (AMD EPYC, Intel Xeon).", "r²SCAN relaxation, 128 runs (170 atoms): 117 to 1,176 s each on 16 vCPUs (AMD EPYC, Intel Xeon).", "HSE06 single point, 4 runs (170 atoms): 427 to 1,407 s each on 16 vCPUs (AMD EPYC, Intel Xeon)."]}